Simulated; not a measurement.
{"formula": "NaYRuH6", "space_group": "F-43m", "property": "point defect", "of": {"defect": "Na on Y's site"}, "method": {"name": "r²SCAN supercell at one k-point, searched from several starting structures in PBEsol, corrected for its size, and set against HSE06's band edges", "program": "VASP 6.6.1, with our DFT code for the band edges and the permittivity, and pydefect 0.10.1 for the correction"}, "notes": ["This Na has no valence electron left to give once the defect's charge is −2, so at 0 and +2 the further holes are on the host's atoms. Only the nearest neighbours are listed, so longer bonds may be left out.", "The remaining notes are on the crystal's structure and ground state.", "The gap in r²SCAN is typically 20 to 30% too narrow, by our tests."], "caution": "Some of these results are doubtful; see the notes after them.", "structure": {"cell": {"a": 6.994}, "sites": [["Na", "4a", 0, 0, 0], ["Y", "4b", 0.5, 0.5, 0.5], ["Ru", "4c", 0.25, 0.25, 0.25], ["H", "24g", 0.0075, 0.25, 0.25]], "relaxed_in": "r²SCAN", "starting_structure": "a calculated one, made by putting other elements into a structure from the Materials Project or the Crystallography Open Database and relaxing it with the learned potential PET-OMat"}, "values": {"stable_charges": null, "transition_levels": null, "formation_energy_with_fermi_level_at_valence_band_top_eV": null, "formation_energy_with_fermi_level_in_mid_gap_eV": null}, "ground_state": {"method": "r²SCAN", "program": "our DFT code", "energy_above_hull_meV_per_atom": 0, "magnetic_order": "none"}, "notes_on_the_results": {"notes": ["Charges from +4 to −2 were calculated, in a supercell of 72 atoms whose images lie 9.9 Å apart. There, at one mean-value k-point, away from Γ, VASP relaxed 27 defect structures with PBEsol, and then, with r²SCAN, the best at each charge that the defect held. A relaxation stops, often at its first step in the second functional, once it is predicted to gain under 4 meV more in the first or 8 meV in the second, and that gain is counted. One that runs out of steps may have up to 50 meV left. The size correction (after Kumagai and Oba) uses a static permittivity of 11.8.", "The band edges are HSE06's, by our DFT code, 3.9 eV apart. Aligned by the mean electrostatic potential, HSE06's valence-band top lies 0.69 eV below r²SCAN's, and its conduction-band bottom 0.35 eV above r²SCAN's, whose gap is 2.90 eV with the supercell's settings. Unless it is said below, a deep level stays put while those edges move, so its depth changes by that edge's shift.", "The defect's levels aren't settled, since at a charge of +4 the whole cell rearranged. Started from the same rearrangement, the perfect supercell gains nothing that matters in PBEsol, so the rearrangement is the defect's own, and reaches too far for this cell.", "The study goes on without counting those runs of the defect, so none of the numbers below is settled. As the Fermi level rises through the gap, the defect's charge goes from +3 to +2, then 0, then −1, then −2. (+3/+2) lies 0.27 eV above the valence-band top and 3.68 eV below the conduction-band bottom. (+2/0) lies 1.09 eV above the valence-band top and 2.86 eV below the conduction-band bottom. It takes more than one electron at once, but there the charge +1 lies 0.10 eV higher, so near that a negative U isn't shown. (0/−1) lies 1.57 eV above the valence-band top and 2.38 eV below the conduction-band bottom. (−1/−2) lies 1.73 eV above the valence-band top and 2.22 eV below the conduction-band bottom.", "At a charge of −2, it has 12 H at 2.54 to 2.59 Å, where Y had 12 H at 2.47 Å. At a charge of −1, with one unpaired electron and 71% of the atoms' spin on two Ru, it has 12 H at 2.55 to 2.61 Å, where Y had 12 H at 2.47 Å. At a charge of 0, it has 10 H at 2.27 to 2.68 Å, where Y had 12 H at 2.47 Å (of which 2 H are now 2.86 to 2.89 Å away), and lies 0.3 Å off the site, and one H atom has moved 1.9 Å off its site. At a charge of +2, it has 10 H at 2.27 to 2.74 Å, where Y had 12 H at 2.47 Å (of which 2 H are now 4.04 to 4.06 Å away), and lies 0.3 Å off the site, and 2 H atoms have moved 2.4 Å away from the defect's site. At a charge of +3, with one unpaired electron and 95% of the atoms' spin on two Ru, it has 10 H at 2.30 to 2.67 Å, where Y had 12 H at 2.47 Å (of which 2 H are now 4.03 to 4.07 Å away), and lies 0.3 Å off the site, and 2 H atoms have moved 2.4 Å away from the defect's site.", "Formation energy, not settled: 3.91 eV with the Fermi level in mid-gap (2.11 eV at the valence-band top and −0.03 eV at the conduction-band bottom), under the conditions of growth that favour the defect most, with chemical potentials, counted from the elements at 0 K, of 0.00 eV for Na and −1.10 eV for Y, in equilibrium with H₂ gas at 1000 K and 1 bar, elemental Na and elemental Ru. Under the conditions that favour it least, it costs 0.24 eV more. Where the energy is below zero, the defect would form until it had moved the Fermi level.", "At a charge of −1 the defect can capture an electron from the conduction-band bottom, which frees 2.22 eV. Its luminescence isn't settled, since its levels aren't, so these numbers are only for information. The atoms then move, by 1.2 amu^½ Å in mass-weighted distance, and give 0.34 eV to phonons, so the emission peaks at 1.88 eV. Of that relaxation, 0.25 eV is the correction for the cell's size, mostly for the ions' polarisation beyond it. The motion and its forces are only those within the cell. By the forces that set off that motion, the phonons' mean energy is 56 meV, and so the Huang–Rhys factor is 6.1. That makes the band 0.32 eV wide at half its height in the cold, and 0.36 eV at 300 K. The two states' parabolas cross 2.6 eV up, which is the classical barrier to capture without light. Any error in HSE06's gap passes into these energies.", "At a charge of +4 at least one starting structure didn't settle, or rearranged the whole cell, and is left out. That near the valence-band top, and at so high a charge, (+3/+2) may not lie in the gap at all, given the error of the correction for the cell's size.", "These further numbers aren't settled. Another state at a charge of +4 isn't counted, since the whole cell rearranged. If it is counted, then by r²SCAN's own states, at +4, +3, +2, +1, 0, −1 and −2, (+4/+3) lies 0.06 eV above the valence-band top."], "on_the_method": {"known_error": "This sort of defect wasn't checked systematically, but donors' levels deeper than 0.1 eV were 0.4 eV from measured ones on average, and anion vacancies' 0.6 eV; formation energies were 0.5 eV off for Schottky and Frenkel pairs, nearly all in halides, and a like calculation of neutral oxygen vacancies was 0.8 eV off."}}, "run_times": {"this_property": ["Our DFT code, r²SCAN single point (9 atoms, 5×5×5 k-mesh): 5 s on 4 vCPUs (Intel Xeon).", "Our DFT code, HSE06 single point with band energies (9 atoms, 5×5×5 k-mesh, bands at 3 k-points): 11 s on 16 vCPUs (Intel Xeon).", "Our DFT code, r²SCAN single point with band energies (9 atoms, 6×6×6 k-mesh, bands at 4 k-points): 8 s on 4 vCPUs (Intel Xeon).", "Our DFT code, r²SCAN DFPT Γ-point phonons, permittivity and Born charges with their ground state (9 atoms, 6×6×6 k-mesh, further k-points of its own for the field's response): 20 s on 16 vCPUs (Intel Xeon).", "pydefect, finite-size charge corrections, 30 runs: 1 to 3 s each on 4 vCPUs, summing to 60 s.", "Its runs, timed or not, include those on the perfect crystal, and any on an element, but not those behind its hull of competing phases."]}}